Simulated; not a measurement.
{"formula": "BiCoO3", "space_group": "P4mm", "property": "refractive index and optical absorption", "method": {"name": "r²SCAN+U by independent particles, moved to HSE06's gap, without excitons, local fields, phonons or spin–orbit coupling", "program": "dft", "known_error": "We have no test on magnets, and in our tests on 54 other crystals with direct gaps over 1.2 eV, it missed the refractive index measured below the gap by 3% on average."}, "notes": ["In a magnet one shift for all transitions is crude, and those within an ion's own shell, which colour many such crystals, are missing. If p, d or f levels of Bi form a band edge, spin–orbit coupling mixes them, which can brighten a weak or forbidden transition, though not one that parity forbids.", "Spin–orbit coupling, which is left out, narrows the band gap by an estimated 0.26 eV, and may move the onsets by as much.", "The onsets share the error of HSE06's gap. In our tests on 44 magnetic insulators of 3d metals, HSE06 missed the measured gap, mostly an edge of absorption, by 0.7 eV on average, and was usually too wide.", "The remaining notes are on the crystal's structure and ground state.", "In our tests on oxides, the gap in r²SCAN with a U missed measured ones by 0.5 eV on average, and was about as often too wide as too narrow.", "With spin–orbit coupling a gap in r²SCAN+U is usually too narrow, so it needn't be nearer the real one than the gap without.", "r²SCAN+U can choose the wrong magnetic order, or give one to a crystal that really has none."], "structure": {"cell": {"a": 3.723, "c": 4.76}, "sites": [["Bi", "1a", 0, 0, 0], ["Co", "1b", 0.5, 0.5, 0.4265], ["O", "1b", 0.5, 0.5, 0.7932], ["O", "2c", 0.5, 0, 0.2711]], "relaxed_in": "r²SCAN+U (U = 2.3 eV on Co)", "starting_structure": "a calculated one from the Alexandria database"}, "values": {"refractive_index_at_long_wavelengths": 2.38, "electronic_permittivity": 5.66, "refractive_index_at_589_nm": 2.52, "refractive_index_at_589_nm_by_polarisation": {"across c": 2.47, "along c": 2.61}, "birefringence_at_long_wavelengths": 0.101, "birefringence_at_589_nm": 0.138, "abbe_number": 12, "onset_of_direct_absorption_at_1_per_μm_eV": 3.28, "onset_above_band_gap_eV": 0.41, "onset_of_direct_absorption_at_10_per_μm_eV": 3.42, "direct_absorption_at_589_nm_per_μm": 0, "efficiency_of_an_ideal_solar_cell_0.5_μm_thick_by_direct_absorption_percent": 2.1}, "ground_state": {"method": "r²SCAN+U", "program": "dft", "energy_above_hull_meV_per_atom": 42, "magnetic_order": "antiferromagnetic"}, "notes_on_the_results": {"notes": ["Every transition is moved up by 1.05 eV, which makes the least direct gap 3.24 eV, as in HSE06. The band gap in HSE06 is 2.87 eV, and without phonons nothing is absorbed between the two.", "The transition across r²SCAN+U's least direct gap is forbidden or nearly so: its Kane energy 2|p|²/m is under 0.01 eV. The first transition at that point whose mean Kane energy is 1 eV or more lies 1.48 eV higher.", "The polarisations' onsets lie close together: their spread, from where one reaches 1 per μm to where all do, is 0.06 eV.", "Up to 10 eV, the mean ε₂, smoothed by 0.1 eV, has 6 peaks, of which the lowest in energy and the most prominent are 5.7 at 3.7 eV, 6.9 at 6.2 eV, 7.6 at 7.2 eV and 8.3 at 7.8 eV.", "Sunlight (AM1.5G) offers 2.6 mA/cm² above the band gap of 2.87 eV, of which a film 500 nm thick on a mirror, with no reflection at its front, absorbs 0.9 by direct transitions. With only the radiative loss of a perfect absorber with that gap, a film's efficiency would be 2.1%. With so indirect a gap a real film also absorbs with a phonon's help, as silicon does, and could be far more efficient."]}, "run_times": {"this_property": ["HSE06 single point with band energies (10 atoms, 54 k-points, bands at 6 k-points, spin-polarised): 22 s on 16 vCPUs (AMD EPYC).", "r²SCAN+U single point with independent-particle optics (10 atoms, 288 k-points, 90 bands, k·p interpolation between the k-points, spin-polarised): 1.8 min on 4 vCPUs (AMD EPYC).", "r²SCAN+U single point with independent-particle optics (10 atoms, 288 k-points, 1 k-point for the optics, 25 empty bands, spin-polarised): 42 s on 4 vCPUs (AMD EPYC).", "Together these used 16 vCPU-minutes."]}}